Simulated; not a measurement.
{"formula": "ScIn3", "space_group": "Pm-3m", "property": "electric field gradients and quadrupole couplings", "method": {"name": "r²SCAN", "program": "dft", "known_error": "In our tests on 74 crystals, 83 quadrupole couplings of various elements lay typically 10% from the measured ones, and within 25% four times in five, though small ones can be far off."}, "notes": ["The gradients are for atoms at rest. Vzz is the tensor's principal value of largest size. A coupling is the size of eQVzz/h, for the isotope's tabulated quadrupole moment Q (Stone, IAEA, INDC(NDS)-0833, 2021).", "Spin–orbit coupling is left out, which can move the gradients at and beside In. In our tests it moved some heavy elements' by next to nothing, and Bi's in Bi₂Se₃ by over half."], "values": {"sites": {"Sc": {"Vzz_1e21_V_per_m2": 0.0}, "In": {"Vzz_1e21_V_per_m2": 10.5, "asymmetry": 0.0, "Vzz_axis": "along ⟨100⟩", "isotope": "115In", "quadrupole_coupling_size_MHz": 196, "highest_NQR_line_MHz": 32.7}}}, "structure": {"cell": {"a": 4.491}, "sites": [["Sc", "1a", 0, 0, 0], ["In", "3c", 0, 0.5, 0.5]], "relaxed_in": "r²SCAN", "starting_structure": "a measured one from the Crystallography Open Database"}, "ground_state": {"method": "r²SCAN", "program": "dft", "energy_above_hull_meV_per_atom": 0, "magnetic_order": "none"}, "notes_on_the_results": {"notes": ["By Löwdin's projections, In's p orbital along the axis of Vzz holds 0.59 electrons, and the two across it 0.77 each on average. These counts move charge from anions to cations, so they compare only between sites with like neighbours, and to about 0.03 electron. So small an imbalance says little about the gradient."]}, "run_times": {"this_property": ["r²SCAN single point with electric field gradients, 2 runs (4 atoms): 8 s (4,394 k-points) and 15 s (11,664 k-points) on 4 vCPUs (AMD EPYC).", "r²SCAN single point (4 atoms, 2,916 k-points): 7 s on 4 vCPUs (AMD EPYC).", "Together these used 2.0 vCPU-minutes."]}}